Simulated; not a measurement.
{"formula": "MnFe3Al2", "space_group": "Cmmm", "property": "magnetic ground state among collinear orders", "method": {"name": "r²SCAN", "program": "dft", "known_error": "On metals of V to Ni other than oxides and halides in our tests, it told rightly whether a magnet has a net moment or is an antiferromagnet in 82 of 96, made strong magnets' net moments 14% too large on average, and gave moments to 13 of 22 that have no magnetic order. Its competing phases and elements may have used any of our builds. Put on one zero, their energies agreed within 0.13 meV per atom in nine of ten, but about one magnetic run in fifty ended in another state."}, "notes": ["The moments are spins alone, and a site's is that within a sphere whose radius is about 0.4 of its atom's shortest bond.", "A label such as Fe1 counts that element's sites, in the structure's order.", "Moments that are too large can reverse the polarisation's sign, as they do in iron.", "r²SCAN puts the magnetic metals Cr, Fe and Co too low in energy beside many of their compounds, so one that has been made can seem unstable, most of all where that element is among its competing phases.", "In our tests r²SCAN made most magnetic metals' net moments too large, a few by over half. A weak moment can be several times too large, and even a large one may not be real."], "caution": "Some of these results are doubtful; see the notes after them.", "values": {"magnetic_order": "ferromagnetic", "kind_of_order_is_decided_in_this_method": true, "net_moment_μB_per_formula_unit": 10.26, "magnetisation_T": 1.57, "site_moments_μB": {"Mn": 3.11, "Fe1": 2.61, "Fe2": 2.55, "Al": -0.12}, "spin_polarisation_at_fermi_level_percent": -18, "list_of_orders": [{"order": "parallel spins", "energy_meV_per_magnetic_atom": 0}, {"order": "spins opposed in half of the Fe1–Mn pairs at 2.57 Å, none of the Fe2–Fe2 pairs at 2.59 Å and none of the Fe1–Fe2 pairs at 2.59 Å", "energy_meV_per_magnetic_atom": 33}, {"order": "spins opposed in none of the Fe1–Mn pairs at 2.57 Å, all of the Fe2–Fe2 pairs at 2.59 Å and none of the Fe1–Fe2 pairs at 2.59 Å", "energy_meV_per_magnetic_atom": 64}, {"order": "Fe opposed to Mn (spins opposed in all of the Fe1–Mn pairs at 2.57 Å, none of the Fe2–Fe2 pairs at 2.59 Å and none of the Fe1–Fe2 pairs at 2.59 Å)", "energy_meV_per_magnetic_atom": 148}]}, "structure": {"cell": {"a": 3.451, "b": 11.605, "c": 3.796}, "sites": [["Mn", "2a", 0, 0, 0], ["Fe", "2c", 0.5, 0, 0.5], ["Fe", "4j", 0, 0.1669, 0.5], ["Al", "4i", 0, 0.3385, 0]], "relaxed_in": "r²SCAN", "starting_structure": "a calculated one from the Alexandria database"}, "ground_state": {"method": "r²SCAN", "program": "dft", "energy_above_hull_meV_per_atom": 66}, "notes_on_the_results": {"notes": ["By their coarse meshes of k-points, the list's energies can be several meV off.", "The polarisation is averaged over about 0.1 eV, and is negative since it favours the minority spin.", "The crystal's relaxation moved far from the starting structure.", "This is the lowest state found from 20 collinear starts. The list's distances and energies, per Mn or Fe atom, are from rougher runs with fewer k-points, on the structure relaxed from parallel spins. With the two compared states relaxed and with the full k-points, the best other state lies 19.3 meV per Mn or Fe atom higher. The list leaves out further states, from +136 up.", "The best other state, which lay at +33 meV per Mn or Fe atom in the rougher runs, has relaxed into a structure that differs from the ground state's by a strain of up to 4.6% and shifts of up to 0.04 Å. A start with parallel spins that is relaxed from there reaches no clearly lower form."]}}